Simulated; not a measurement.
{"formula": "AcZrRuO6", "space_group": "P312", "property": "relaxed structure and formation energy", "method": {"name": "r²SCAN", "program": "dft", "known_error": "On oxides and halides in our tests, it missed measured formation enthalpies by 0.07 eV per atom and volumes by 1% on average."}, "notes": ["A learned potential took the relaxation's first steps, and DFT finished it. No distortion of lower symmetry was looked for, except any that an order of spins or orbitals brings, so the crystal may be unstable against one.", "The values with spin–orbit coupling rest on a further run, with no atom moved and the spins started along c. All the others leave it out.", "The hull is built from a list of measured and predicted phases of these elements, in the same method. Most of those were relaxed by a learned potential and then loosely by DFT, which in a few left the potential's cell as it was.", "In our tests the cohesive energies of 22 transition metals missed by 0.4 eV per atom on average, and a compound carries its elements' errors in proportion.", "Our list of phases has no other structure of this formula, so none was compared.", "Actinium has no stable isotope, so this crystal is radioactive.", "Its gap is called direct or indirect in the zone of the magnetic cell, which is twice as large as the crystal's primitive cell and folds its bands.", "The magnetic orders were compared without spin–orbit coupling, which is strong on Ru, and can change which is lowest.", "r²SCAN can choose the wrong magnetic order, or give one to a crystal that really has none."], "caution": "Some of these results are doubtful; see the notes after them.", "structure": {"cell": {"a": 5.355, "c": 5.355}, "sites": [["Ac", "1a", 0, 0, 0], ["Zr", "1d", "1/3", "2/3", 0.5], ["Ru", "1f", "2/3", "1/3", 0.5], ["O", "6l", 0.3811, 0.0188, 0.7079]], "relaxed_in": "r²SCAN", "before_relaxation": {"source": "a calculated one from the Alexandria database", "space_group": "P312", "cell": {"a": 5.408, "c": 5.384}, "sites": [["Ac", "1a", 0, 0, 0], ["Zr", "1d", "1/3", "2/3", 0.5], ["Ru", "1f", "2/3", "1/3", 0.5], ["O", "6l", 0.3783, 0.0182, 0.7098]]}}, "values": {"formation_energy_eV_per_atom": -2.729, "energy_above_hull_meV_per_atom": 25, "cohesive_energy_eV_per_atom": 6.35, "band_gap_eV": 1.6, "gap_is_direct": false, "least_direct_gap_eV": 1.71, "density_g_per_cm3": 6.43, "volume_Å3_per_atom": 14.78, "magnetic_order": "antiferromagnetic", "kind_of_order_is_decided_in_this_method": true, "net_moment_μB_per_formula_unit": 0.0, "formation_energy_with_spin_orbit_eV_per_atom": -2.728, "band_gap_with_spin_orbit_eV": 1.53, "dimensions_of_bonding": 3, "is_polar": false, "nearest_neighbours_Å": {"Ru–O": 1.96, "Zr–O": 2.09, "Ac–O": 2.53}, "neighbours": {"Ac": "6 O at 2.53 Å [AcO₆ octahedron, angles 86 to 97°]", "Zr": "6 O at 2.09 Å [ZrO₆ octahedron, angles 77 to 95°]", "Ru": "6 O at 1.96 Å [RuO₆ octahedron, angles 84 to 95°]", "O": "1 Ru at 1.96 Å, 1 Zr at 2.09 Å (Ru–O–Zr 99°) and 1 Ac at 2.53 Å"}, "shortest_distances_of_other_pairs_Å": {"Zr–Ru": 3.09}, "lowest_mixture_of_other_formulas": [{"formula": "ZrO2", "space_group": "P2_1/c", "share_of_atoms": 0.333, "formation_energy_eV_per_atom": -3.742, "structure_is_from": "the Materials Project"}, {"formula": "Ac3Ru2O10", "space_group": "C2/m", "share_of_atoms": 0.333, "formation_energy_eV_per_atom": -2.457, "structure_is_by_analogy": true}, {"formula": "Ac4Ru6O19", "space_group": "I23", "share_of_atoms": 0.322, "formation_energy_eV_per_atom": -2.134, "structure_is_by_analogy": true}, {"formula": "O2", "space_group": "C2/m", "share_of_atoms": 0.011, "formation_energy_eV_per_atom": -0.028, "structure_is_from": "the Materials Project"}], "energy_above_that_mixture_meV_per_atom": 25}, "notes_on_the_results": {"notes": ["Through its 6 O, Ac shares corners with 6 Zr and 6 Ru. Through its 6 O, Zr shares edges with 3 Ru, and corners with 6 Ac. Through its 6 O, Ru shares edges with 3 Zr, and corners with 6 Ac.", "The formation energy is relative to fcc Ac, ω-Zr (lower in r²SCAN than its usual form), hcp Ru and O₂ molecules.", "Without a U, the gap in r²SCAN of a compound with moments on an open d shell can be several times too narrow."]}, "run_times": {"relaxation_and_ground_state": ["The learned potential PET-MAD, first guess at the structure, which DFT may not use (9 atoms): 11 s on 4 vCPUs (Intel Xeon).", "r²SCAN single point, 8 runs: from 10 s (9 atoms, 4×4×4 k-mesh, light settings) to 95 s (9 atoms, 392 k-points, spin-polarised) on 4 vCPUs (Intel Xeon), summing to 6.3 min.", "r²SCAN single point (18 atoms, 196 k-points, spin-polarised): 26 s on 16 vCPUs (Intel Xeon).", "r²SCAN relaxation (9 atoms, 81 k-points, spin-polarised, 6 steps): 2.3 min on 4 vCPUs (Intel Xeon).", "r²SCAN single point with band energies, 3 runs (18 atoms, 196 k-points, spin-polarised): from 18 s (bands at 22 k-points) to 52 s (bands at 36 k-points) on 16 vCPUs, summing to 1.9 min.", "r²SCAN single point with band energies (18 atoms, 32 k-points, bands at 9 k-points, spin-polarised): 84 s on 4 vCPUs (Intel Xeon).", "r²SCAN+SOC single point with band energies (18 atoms, 32 k-points, bands at 9 k-points): 2.6 min on 16 vCPUs (Intel Xeon).", "Together these used 2.0 vCPU-hours."]}}